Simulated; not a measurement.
{"material": "amorphous Nb₃₈Ti₂₈W₁₈Zr₁₆ oxide", "nominal_atomic_percent": {"Nb": 11.28, "O": 70.33, "Ti": 8.31, "W": 5.34, "Zr": 4.75}, "how_its_cells_were_made": "The learned potential PET-MAD-S 1.6 cooled 6 melts of about 100 atoms (starting temperature 3400 to 4000 K) at 76 to 88 K/ps, with its pressure corrected to DFT's, to 45% of their starting temperature, and then to 300 K in a few ps. VASP, in r²SCAN+rVV10 without spin, then relaxed each glass's atoms and volume at 0 K. Springs kept the hot anions from pairing. So fast a quench leaves more disorder than a real glass has, and the composition may really crystallise or unmix.", "cells": 6, "density": {"method": "The volume that VASP's r²SCAN+rVV10 gave after the learned potential's quench.", "known_error": "It was 4% from the measured density (root mean square) in 45 oxide glasses and dense films.", "g_per_cm3": 4.67}, "thermal_conductivity": {"method": "Calculated by the harmonic theory of Allen and Feldman, in r²SCAN+rVV10 without spin, by our plane-wave PAW DFT code. That relaxed each cell's atoms again at its volume, to 0.003 eV/Å, and found its force constants by perturbation theory, at 500 eV and Γ. They were interpolated to 4×4×4 wavevectors, with the long-ranged forces of the Born charges. A mode's diffusivity sums its couplings to the others by the heat flux, and we gave that sum's delta function a Gaussian's standard deviation of 1.1 to 1.2 meV, which is four spacings of the lower half of the modes. The modes have Bose–Einstein statistics, and the structure is frozen at every temperature. Anharmonicity, the long free paths of sound waves, any electrons' heat and a film's interfaces are left out.", "known_error": "It usually reads low, and it failed its check on films. For about 55 bulk oxide glasses at room temperature, it gave a median 0.8 of the measured value, and 0.65 to 1.1 for eight in ten. About a quarter of those were measured as diffusivities, which we multiplied by our own heat capacities. For 19 oxide and nitride films the median was 0.8 too, but that range was 0.5 to 1.6, and it predicted the changes between one laboratory's films no better than assuming none. In–Zn and In–Ga–Zn oxides read 0.45 to 0.75, and no oxide of Hf or Zr could be checked. Other temperatures are nearly unchecked, and the cold values can be much lower still, as Si₃N₄'s was at 100 K.", "numerical_tests": "In tests on three to fourteen oxide cells each, other k-points, a higher cutoff or HSE06 moved the value at 300 K by under 2%. Twice the atoms moved Al₂O₃'s by 2%, and SiO₂'s by −1 ± 8%. VASP's force constants, with our own sum, agreed within 3% in two cells.", "at_300_k_w_per_m_k": 0.742, "its_standard_error_over_the_cells": 0.03, "by_cell_at_300_k_w_per_m_k": {"1": 0.756, "2": 0.813, "3": 0.806, "4": 0.79, "5": 0.638, "6": 0.651}, "thermal_diffusivity_at_300_k_mm2_per_s": 0.345, "by_temperature_w_per_m_k": {"100 K": 0.375, "150 K": 0.516, "200 K": 0.616, "250 K": 0.688, "300 K": 0.742, "400 K": 0.813, "500 K": 0.855, "600 K": 0.881}}, "minimum_thermal_conductivity": {"method": "Cahill and Pohl's formula, for comparison, with the speeds of sound from Voigt's averages of VASP's r²SCAN+rVV10 elastic constants. For those a learned potential proposed how the ions follow a strain.", "known_error": "For about 75 oxides and nitrides, the value at 300 K was a median 1.0 times the measured one, and 0.7 to 1.6 for eight in ten. Such cells' Young's moduli average about a fifth under the measured ones, so the speeds are probably a tenth low.", "longitudinal_and_transverse_speeds_km_per_s": [4.49, 2.51], "at_300_k_w_per_m_k": 0.83, "at_high_temperature_w_per_m_k": 0.9}, "thermodynamics": {"method": "Our harmonic sums over the same r²SCAN+rVV10 modes of our DFT code, at constant volume.", "known_error": "They weren't checked against measurements. They leave out anharmonicity, expansion, the glass transition and the configurational entropy.", "heat_capacity_j_per_g_k": {"100 K": 0.19, "150 K": 0.287, "200 K": 0.361, "250 K": 0.417, "300 K": 0.46, "400 K": 0.516, "500 K": 0.549, "600 K": 0.57}, "vibrational_entropy_at_300_k_j_per_k_and_mole_of_atoms": 19.4, "zero_point_energy_mev_per_atom": 72.9}, "vibrations": {"method": "Our sums over the same harmonic r²SCAN+rVV10 modes and Allen–Feldman diffusivities of our DFT code, with the cells pooled. A participation ratio is 1 where all atoms share a mode's energy equally.", "known_error": "They weren't checked against measurements. In four cells of various glasses, VASP's wavenumbers agreed within about 5 cm⁻¹ (root mean square). So small a cell describes the lowest band poorly, and overstates a localised mode's participation ratio.", "columns": ["per cent of the modes", "their mean diffusivity in mm²/s", "per cent of the conductivity at 300 K", "their mean participation ratio at Γ", "per cent of the infrared intensity at Γ, by the Born charges of every cell"], "by_wavenumber_per_cm": {"0 to 100": [9.1, 0.562, 19.9, 0.27, 0.8], "100 to 200": [16.8, 0.405, 25.7, 0.41, 5.1], "200 to 300": [18.0, 0.35, 22.1, 0.44, 11.8], "300 to 400": [14.7, 0.276, 12.8, 0.39, 12.4], "400 to 500": [12.0, 0.215, 7.1, 0.3, 14.7], "500 to 600": [8.3, 0.219, 4.1, 0.22, 18.4], "600 to 700": [7.4, 0.255, 3.5, 0.22, 19.8], "700 to 800": [4.6, 0.305, 2.1, 0.21, 9.5], "800 to 900": [4.6, 0.353, 1.8, 0.24, 5.0], "900 to 1000": [4.0, 0.219, 0.8, 0.14, 2.4], "1000 to 1100": [0.6, 0.024, 0.0, 0.03, 0.1]}}, "dielectric_response": {"method": "Perturbation theory in r²SCAN+rVV10 by our DFT code, on a shifted 2×2×2 mesh, with the ions' part from the harmonic modes at Γ. One soft mode can dominate that part in a cell, so these are medians over every cell.", "known_error": "These weren't themselves checked against measurements. In 356 oxide cells both constants were a median 2% above those of a method in VASP, whose static constant erred by about 25% against measured oxides. That one was 1.6 to 1.8 times too high for five of nine films with much La or Zr, and only 0.4 to 0.6 of the four highest measured constants, those of Nb₂O₅, SrTa₂O₆, LaLuO₃ and a bismuth borate.", "electronic_dielectric_constant": 4.54, "static_dielectric_constant": 21.2, "mean_born_charges_e": {"Nb": 5.99, "O": -2.45, "Ti": 5.16, "W": 6.08, "Zr": 5.84}}, "run_times": ["r²SCAN+rVV10 relaxation, perturbation theory with a field and Allen–Feldman sums in our DFT code, 6 runs (98 to 101 atoms): 574 to 749 s each on 16 vCPUs (AMD EPYC)."]}